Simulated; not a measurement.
{"material": "amorphous SiO₂/largely crystalline HfO₂ with an oxide layer of 50% Gd and 50% Ta", "family": "dipole layers between amorphous silica and largely crystalline hafnia", "design": {"dopant": "Gd", "codopant": "Ta", "share": 50}, "added_cations_1e14_per_cm2": {"Gd": 3.63, "Ta": 3.63}, "method": "Learned potentials made this structure. NEP89 quenched the two films, and PET-MAD relaxed them, and then, with every mass set to 25 u, melted the middle of the stack at 5000 K, held it at 3200 K for 4.5 ps, cooled it to 1400 K in 9 ps and then to 100 K, and relaxed it. r²SCAN in VASP at 420 eV (PAW, Γ point, dipole correction) then relaxed it for up to 12 steps, towards 0.12 eV/Å. Atoms tagged 0 stayed where the potentials put them, and those tagged 2 moved as one body. A threshold shift is the vacuum step of a blank, which is the same stack with a layer of HfO₂, less this stack's. The learned potential is poor for open 4f shells, so it melted Y in place of Gd, and only the DFT relaxation tells the two apart. There Gd is trivalent, with its 4f electrons held in the core, so their levels are left out of the gap. Our DFT code has no PAW file of Eu, Gd or Yb with 4f in the core, so VASP calculated these cells. The undoped ones are our DFT code's.", "check_against_measurements": "This method missed its check: for six elements, differences between mean shifts were 0.32 V off, where 0.25 was allowed and predicting no change gives 0.44. That supports a large change's direction, and not its size. The other quantities are unchecked. Measured with Gd alone, in other stacks: about −0.35 V from a cap of unknown dose, though +0.11 V without the gate's silicon overlayer (Caraveo-Frescas et al., Applied Physics Letters, 2012).", "limits": "There is no silicon channel, gate metal or fixed charge, and the layer was put at the interface by hand. The potentials have no explicit long-range electrostatics. PET-MAD's energies favour large dipoles more than r²SCAN's do, so it probably exaggerates differences between layers. The slab's free faces can set its gap. The melt's height is fixed by an assumed volume for each oxide, which the added thickness mostly repeats.", "note": "This is one small glass. Its step scatters from glass to glass by 0.6 to 1.2 V, depending on the layer, so only the mean of many is a prediction. A state's shares are of its weight inside VASP's PAW spheres, and another division would give other shares.", "zero_of_the_shifts": "The blank only adds HfO₂ to HfO₂, which should shift nothing, yet its vacuum step lies 0.26 ± 0.05 V from that of the stack with no layer, for an unknown cause. So the zero of these shifts is unsure by about that much, and those from the blank were mostly more negative than the measured ones. This layer's mean shift is negative from the blank and positive from the stack with no layer, so the calculation doesn't show which way it moves a threshold.", "threshold_shift_of_all_cells_V": {"mean": -0.164, "standard_error": 0.07, "cells": 128, "mean_from_the_stack_with_no_layer": 0.1}, "r2SCAN": {"vacuum_step_hafnia_less_silica_eV": -1.83, "slab_gap_eV": 3.887, "highest_filled_state_shares": {"O": 0.97, "Si": 0.01, "Hf": 0.0, "Ta": 0.0, "Gd": 0.03}, "lowest_empty_state_shares": {"O": 0.12, "Si": 0.01, "Hf": 0.05, "Ta": 0.77, "Gd": 0.05}, "threshold_shift_V": 1.063, "largest_force_left_eV_per_angstrom": 0.161, "dopants": {"Gd": {"effective_coordination_number": 4.9, "oxygen_bond_angstrom": 2.297, "share_of_its_oxygens_on_Si": 0.71, "share_of_its_oxygens_on_Hf": 0.19}, "Ta": {"effective_coordination_number": 4.8, "oxygen_bond_angstrom": 1.924, "share_of_its_oxygens_on_Si": 0.28, "share_of_its_oxygens_on_Hf": 0.44}}, "Si_O_Si_bridges": 41, "oxygens_on_one_Si": 16, "O_O_bonds": 0}, "structure_from_the_learned_potentials": {"cell_angstrom": [10.5, 10.5, 30.0], "elements": "O Si Si O O Si Si O O Si O O O O O O Si Si O O O O O Si O O O O O Si O O Si Si Si O O O O O Si O Si O O Si O Si O O O O O O Si Si Si O Si O Si O O O O O Si Si Si O O O O O Hf O O O O O Hf O Hf O Hf O O O O Hf O O O O O Hf O Hf Hf O Hf O O Hf Hf O O O O Hf O O Hf O O Hf Hf O Hf Hf O Hf Hf O O O Hf O O O O Hf O Hf O O Hf Hf O O O O O O O O O O O O O O Ta O Gd O O O O Gd Ta O Ta Gd Ta O Gd O", "tags": "100010010110110111110011000011111010011100101100100110011100101100100111222212212121221211222221122221211212112212211212111111212112211222111111111111111111111111111111", "positions_angstrom": [[10.347, 9.533, 12.661], [0.858, 0.258, 6.84], [0.683, 7.931, 6.492], [0.767, 7.976, 8.122], [8.163, 4.174, 13.66], [5.648, 7.048, 6.747], [1.409, 3.101, 6.905], [4.422, 4.796, 17.049], [6.904, 7.275, 5.694], [7.085, 9.788, 17.375], [7.852, 9.924, 11.803], [8.52, 2.298, 8.367], [2.24, 4.94, 10.316], [6.488, 1.657, 10.086], [2.857, 6.079, 8.212], [5.953, 0.146, 13.051], [4.069, 7.19, 14.062], [4.96, 1.869, 10.672], [9.024, 7.661, 11.357], [5.047, 2.501, 12.205], [10.346, 3.455, 6.647], [1.143, 9.414, 5.958], [4.817, 6.215, 12.908], [9.305, 9.245, 11.457], [4.306, 6.373, 6.091], [8.108, 4.556, 7.146], [7.948, 8.412, 7.779], [8.141, 2.042, 5.894], [3.316, 0.725, 13.315], [7.706, 2.644, 9.754], [9.302, 5.191, 11.613], [1.935, 7.986, 10.109], [5.359, 6.903, 11.508], [8.178, 8.204, 6.158], [4.802, 1.296, 13.399], [1.36, 10.481, 8.363], [1.685, 6.778, 5.964], [1.704, 2.3, 11.075], [6.499, 9.347, 9.789], [0.041, 1.238, 17.154], [8.206, 0.493, 6.448], [6.148, 6.028, 7.895], [9.111, 3.765, 12.354], [6.993, 0.261, 7.543], [1.62, 9.505, 17.285], [6.126, 9.891, 11.348], [1.627, 2.932, 8.492], [8.802, 3.104, 6.971], [10.14, 9.665, 10.102], [5.395, 8.51, 7.476], [6.852, 3.969, 9.397], [8.559, 2.782, 11.152], [4.228, 6.72, 10.389], [9.749, 0.4, 6.962], [2.838, 5.842, 6.618], [2.331, 3.268, 9.964], [8.381, 6.287, 10.875], [6.791, 6.185, 11.247], [6.639, 9.308, 8.211], [1.596, 1.596, 6.272], [2.899, 5.463, 16.63], [2.412, 4.269, 6.332], [5.648, 8.425, 11.974], [3.938, 2.778, 9.813], [9.667, 7.594, 5.969], [8.064, 9.692, 5.453], [2.712, 6.479, 9.783], [0.899, 9.18, 9.213], [7.376, 5.182, 8.463], [8.464, 6.054, 9.284], [0.082, 5.511, 14.326], [4.733, 0.265, 10.885], [4.394, 6.606, 22.736], [4.063, 8.356, 24.546], [2.915, 10.106, 24.12], [6.872, 4.856, 24.5], [3.202, 3.005, 19.13], [9.316, 8.359, 24.544], [6.915, 10.11, 22.541], [1.356, 2.079, 14.803], [0.251, 1.356, 23.014], [2.691, 7.757, 13.558], [5.508, 4.856, 23.022], [8.494, 6.701, 18.914], [2.918, 3.106, 24.118], [1.62, 4.862, 24.497], [8.779, 7.446, 14.639], [6.921, 6.6, 22.539], [5.703, 3.032, 18.871], [6.91, 10.068, 20.42], [4.391, 3.106, 22.727], [4.389, 10.109, 22.736], [9.642, 6.61, 22.731], [1.619, 1.356, 24.486], [9.316, 4.862, 24.547], [1.751, 10.009, 20.475], [3.242, 1.127, 16.987], [8.171, 6.607, 24.124], [5.506, 1.358, 23.025], [9.314, 1.352, 24.542], [8.169, 3.107, 24.129], [6.712, 5.572, 15.382], [1.666, 3.11, 22.534], [9.428, 4.812, 18.842], [1.739, 3.328, 20.423], [6.921, 3.107, 22.542], [0.726, 1.484, 20.804], [9.642, 3.11, 22.738], [1.848, 6.839, 16.255], [9.847, 1.521, 19.056], [9.635, 10.106, 22.726], [6.874, 8.356, 24.492], [5.597, 6.749, 16.723], [1.666, 10.104, 22.533], [1.67, 6.606, 22.534], [7.11, 2.972, 20.338], [7.006, 6.622, 20.383], [4.06, 1.361, 24.546], [4.468, 4.691, 19.199], [2.918, 6.605, 24.122], [3.022, 4.989, 20.708], [4.399, 1.395, 18.595], [1.747, 6.542, 20.416], [5.814, 6.261, 18.711], [0.407, 4.983, 20.767], [2.766, 5.853, 18.341], [0.256, 4.86, 23.019], [2.716, 8.26, 19.732], [1.622, 8.358, 24.491], [8.307, 1.216, 20.429], [0.494, 8.248, 20.973], [8.169, 10.106, 24.123], [6.872, 1.361, 24.501], [9.595, 8.361, 19.362], [5.776, 8.366, 20.857], [4.062, 4.852, 24.541], [0.255, 8.36, 23.016], [5.504, 8.358, 23.022], [8.172, 4.784, 20.449], [5.777, 1.288, 20.869], [5.716, 4.844, 20.876], [6.911, 8.23, 16.915], [8.246, 8.43, 20.783], [3.304, 0.458, 19.879], [5.261, 8.038, 14.769], [1.132, 10.001, 14.843], [5.931, 10.418, 18.41], [9.17, 5.12, 16.741], [0.567, 7.01, 18.737], [0.184, 10.111, 19.268], [2.842, 4.202, 13.527], [1.919, 4.271, 16.149], [1.542, 0.715, 16.222], [0.41, 3.297, 18.923], [0.681, 7.962, 14.226], [10.457, 3.127, 13.003], [7.315, 0.031, 15.984], [5.14, 2.177, 14.703], [8.289, 9.805, 18.503], [5.1, 4.199, 14.2], [1.282, 3.96, 14.361], [3.916, 6.015, 15.234], [8.638, 5.59, 15.041], [7.07, 9.166, 14.368], [2.353, 7.924, 17.783], [8.438, 3.039, 18.674], [1.311, 0.987, 12.785], [4.108, 8.012, 17.25]]}, "structure_after_r2SCAN": {"cell_angstrom": [10.5, 10.5, 30.0], "elements": "O Si Si O O Si Si O O Si O O O O O O Si Si O O O O O Si O O O O O Si O O Si Si Si O O O O O Si O Si O O Si O Si O O O O O O Si Si Si O Si O Si O O O O O Si Si Si O O O O O Hf O O O O O Hf O Hf O Hf O O O O Hf O O O O O Hf O Hf Hf O Hf O O Hf Hf O O O O Hf O O Hf O O Hf Hf O Hf Hf O Hf Hf O O O Hf O O O O Hf O Hf O O Hf Hf O O O O O O O O O O O O O O Ta O Gd O O O O Gd Ta O Ta Gd Ta O Gd O", "tags": "100010010110110111110011000011111010011100101100100110011100101100100111222212212121221211222221122221211212112212211212111111212112211222111111111111111111111111111111", "positions_angstrom": [[10.224, 9.564, 12.645], [0.858, 0.258, 6.84], [0.683, 7.931, 6.492], [0.767, 7.976, 8.122], [7.894, 4.133, 13.593], [5.648, 7.048, 6.747], [1.409, 3.101, 6.905], [4.042, 4.849, 16.978], [6.904, 7.275, 5.694], [6.624, 9.817, 17.275], [7.779, 9.954, 11.719], [8.52, 2.298, 8.367], [2.199, 4.985, 10.317], [6.392, 1.65, 10.0], [2.857, 6.079, 8.212], [5.863, 0.163, 12.974], [3.785, 7.183, 13.947], [4.88, 1.856, 10.616], [8.972, 7.65, 11.405], [4.94, 2.478, 12.158], [10.346, 3.455, 6.647], [1.143, 9.414, 5.958], [4.64, 6.235, 12.847], [9.22, 9.252, 11.422], [4.306, 6.373, 6.091], [8.108, 4.556, 7.146], [7.948, 8.412, 7.779], [8.141, 2.042, 5.894], [3.206, 0.652, 13.224], [7.644, 2.607, 9.72], [9.166, 5.132, 11.6], [1.925, 8.018, 10.101], [5.29, 6.921, 11.495], [8.178, 8.204, 6.158], [4.673, 1.265, 13.337], [1.36, 10.481, 8.363], [1.685, 6.778, 5.964], [1.63, 2.376, 11.075], [6.441, 9.319, 9.777], [-0.33, 1.234, 17.072], [8.206, 0.493, 6.448], [6.148, 6.028, 7.895], [8.906, 3.715, 12.34], [6.993, 0.261, 7.543], [1.375, 9.631, 17.422], [6.059, 9.904, 11.313], [1.627, 2.932, 8.492], [8.802, 3.104, 6.971], [10.113, 9.637, 10.089], [5.395, 8.51, 7.476], [6.852, 3.969, 9.397], [8.428, 2.701, 11.148], [4.21, 6.762, 10.333], [9.749, 0.4, 6.962], [2.838, 5.842, 6.618], [2.287, 3.319, 9.961], [8.308, 6.288, 10.889], [6.721, 6.192, 11.273], [6.639, 9.308, 8.211], [1.596, 1.596, 6.272], [2.533, 5.526, 16.529], [2.412, 4.269, 6.332], [5.61, 8.433, 11.98], [3.88, 2.811, 9.793], [9.667, 7.594, 5.969], [8.064, 9.692, 5.453], [2.685, 6.507, 9.768], [0.899, 9.18, 9.213], [7.376, 5.182, 8.463], [8.424, 6.089, 9.296], [-0.218, 5.454, 14.267], [4.658, 0.249, 10.816], [3.845, 6.608, 22.579], [3.515, 8.358, 24.39], [2.366, 10.108, 23.964], [6.324, 4.858, 24.343], [2.768, 3.027, 19.066], [8.768, 8.361, 24.387], [6.366, 10.112, 22.384], [1.178, 2.054, 14.748], [-0.297, 1.358, 22.857], [2.423, 7.708, 13.364], [4.959, 4.857, 22.865], [8.068, 6.656, 18.837], [2.369, 3.108, 23.961], [1.072, 4.864, 24.34], [8.507, 7.415, 14.609], [6.372, 6.602, 22.382], [5.253, 3.071, 18.77], [6.421, 10.044, 20.288], [3.842, 3.108, 22.57], [3.841, 10.111, 22.579], [9.094, 6.612, 22.574], [1.07, 1.358, 24.33], [8.767, 4.864, 24.39], [1.235, 9.994, 20.331], [2.925, 1.201, 16.963], [7.622, 6.608, 23.967], [4.957, 1.36, 22.868], [8.765, 1.354, 24.385], [7.621, 3.109, 23.972], [6.413, 5.587, 15.318], [1.117, 3.112, 22.377], [8.96, 4.771, 18.78], [1.252, 3.314, 20.285], [6.373, 3.109, 22.385], [0.188, 1.49, 20.67], [9.093, 3.112, 22.581], [1.52, 6.918, 16.149], [9.361, 1.501, 18.93], [9.087, 10.108, 22.569], [6.326, 8.358, 24.335], [5.227, 6.744, 16.625], [1.117, 10.105, 22.376], [1.121, 6.608, 22.377], [6.636, 2.96, 20.222], [6.537, 6.618, 20.262], [3.512, 1.363, 24.389], [3.996, 4.713, 19.106], [2.369, 6.607, 23.965], [2.492, 4.993, 20.586], [3.986, 1.42, 18.629], [1.239, 6.537, 20.29], [5.395, 6.263, 18.613], [-0.114, 4.986, 20.603], [2.345, 5.88, 18.245], [-0.292, 4.862, 22.862], [2.271, 8.237, 19.72], [1.074, 8.36, 24.334], [7.787, 1.205, 20.309], [-0.039, 8.23, 20.829], [7.62, 10.108, 23.966], [6.323, 1.362, 24.344], [9.108, 8.352, 19.222], [5.275, 8.368, 20.721], [3.514, 4.854, 24.384], [-0.293, 8.362, 22.859], [4.955, 8.36, 22.865], [7.658, 4.764, 20.354], [5.234, 1.283, 20.69], [5.196, 4.872, 20.764], [6.521, 8.252, 16.803], [7.738, 8.425, 20.629], [2.747, 0.519, 19.818], [4.912, 8.066, 14.705], [0.955, 9.932, 14.894], [5.455, 10.403, 18.309], [8.838, 5.08, 16.689], [0.152, 7.094, 18.582], [-0.351, 10.108, 19.174], [2.62, 4.199, 13.478], [1.56, 4.313, 16.096], [1.239, 0.732, 16.214], [-0.061, 3.276, 18.799], [0.438, 7.92, 14.167], [10.234, 3.058, 12.987], [6.902, 0.08, 15.909], [4.951, 2.138, 14.654], [7.818, 9.826, 18.407], [4.885, 4.171, 14.14], [1.044, 3.932, 14.292], [3.594, 6.04, 15.143], [8.354, 5.557, 14.978], [6.812, 9.097, 14.341], [2.001, 7.958, 17.752], [7.97, 3.024, 18.587], [1.185, 0.974, 12.701], [3.762, 7.989, 17.2]]}, "run_times": ["melt and quench of 2 cells with the learned potential PET-MAD, 64 runs (168 atoms): 2,312 to 5,656 s each on 4 vCPUs (AMD EPYC, Intel Xeon).", "r²SCAN relaxation in VASP, 128 runs (168 atoms): 1,260 to 5,704 s each on 16 vCPUs (AMD EPYC, Intel Xeon).", "HSE06 single point in VASP, 4 runs (168 atoms): 2,047 to 4,325 s each on 16 vCPUs (AMD EPYC)."]}